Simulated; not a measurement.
{"formula": "Ru4Ir5", "space_group": "I4/mmm", "property": "electric field gradients and quadrupole couplings", "method": {"name": "r²SCAN", "program": "dft", "known_error": "These runs use's own PAW data, which differ from the ground state's."}, "notes": ["The gradients are for atoms at rest. Vzz is the tensor's principal value of largest size. A coupling is the size of eQVzz/h, for the isotope's tabulated quadrupole moment Q (Stone, IAEA, INDC(NDS)-0833, 2021). A site's number counts its element's sites in the structure's order.", "Spin–orbit coupling is left out, which can move the gradients at and beside Ir. In our tests it moved some heavy elements' by next to nothing, and Bi's in Bi₂Se₃ by over half."], "caution": "Some of these results are doubtful; see the notes after them.", "structure": {"cell": {"a": 8.096, "c": 3.813}, "sites": [["Ru", "8i", 0.3372, 0, 0], ["Ir", "2a", 0, 0, 0], ["Ir", "8h", 0.332, 0.332, 0]], "relaxed_in": "r²SCAN", "starting_structure": "a calculated one from the Alexandria database"}, "values": {"sites": {"Ru": {"Vzz_1e21_V_per_m2": -0.48, "asymmetry": 0.68, "isotope": "101Ru", "quadrupole_coupling_size_MHz": 5.29, "highest_NQR_line_MHz": 1.48}, "Ir1": {"Vzz_1e21_V_per_m2": -2.78, "asymmetry": 0.0, "Vzz_axis": "along c", "isotope": "191Ir", "quadrupole_coupling_size_MHz": 54.8, "highest_NQR_line_MHz": 27.4}, "Ir2": {"Vzz_1e21_V_per_m2": 3.02, "asymmetry": 0.63, "Vzz_axis": "at right angles to c", "isotope": "191Ir", "quadrupole_coupling_size_MHz": 59.6, "highest_NQR_line_MHz": 31.7}}}, "ground_state": {"method": "r²SCAN", "program": "dft", "energy_above_hull_meV_per_atom": 27, "magnetic_order": "none"}, "notes_on_the_results": {"notes": ["By Löwdin's projections in the DFT code, Ir1's d orbitals hold 7.86 electrons, and dxy + dx²−y² − (dxz + dyz)/2 − dz² is +0.01, with z along the axis of Vzz; Ir2's d orbitals hold 7.83 electrons, and dxy + dx²−y² − (dxz + dyz)/2 − dz² is 0.00, with z along the axis of Vzz. These counts move charge from anions to cations, so they compare only between sites with like neighbours, and to about 0.03 electron. A positive imbalance makes Vzz more positive, but uneven p orbitals, which aren't counted, often outweigh it.", "The gradient at Ir1 and Ir2 is less sure than the known error says.", "At Ru, a coarser mesh of k-points may change the gradient by up to a quarter, or by 0.04 × 10²¹ V/m² where it is small."]}, "run_times": {"this_property": ["r²SCAN single point with electric field gradients (9 atoms, 3,000 k-points): 32 s on 4 vCPUs (AMD EPYC).", "r²SCAN single point with electric field gradients on a coarser k-mesh as a check (9 atoms, 1,536 k-points): 60 s on 4 vCPUs (Intel Xeon).", "r²SCAN single point (9 atoms, 648 k-points): 35 s on 4 vCPUs (Intel Xeon).", "Together these used 8.5 vCPU-minutes."]}}